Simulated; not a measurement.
{"formula": "LiNbO3", "space_group": "R3c", "property": "shifts of the vibrations at Γ with pressure", "method": {"name": "harmonic modes at Γ, from force constants by perturbation theory in r²SCAN, in cells with 2% less and more volume, with the shape and atoms relaxed", "program": "The DFT code, with our own scripts for the modes and their slopes", "known_error": "In our tests on 14 insulators without moments, half of 62 measured slopes, all under 10 cm⁻¹ per GPa, were met within 0.4, and nine in ten within 1.1."}, "notes": ["A Grüneisen parameter is −d ln ν/d ln V, and a slope is that times the frequency over the bulk modulus, both at zero pressure and 0 K.", "In our tests, two codes' Grüneisen parameters differed by up to 0.15 for lines above 170 cm⁻¹, and mostly by up to 0.4 for those from 90 to 150, and none under 90 was compared. For a line near 90 cm⁻¹ that pressure softens fast, they were −5.9 and −4.4.", "Polar modes are taken at their transverse frequencies.", "The remaining notes are on the crystal's structure and ground state.", "In a wide-gap oxide of Ti, V, Nb, Ta, Mo or W, the gap in r²SCAN is typically 0 to 15% below the measured edge of absorption, by our tests."], "values": {"highest_mode_slope_cm-1_per_GPa": 3.0, "highest_mode_gruneisen_parameter": 0.39, "least_gruneisen_parameter_of_modes_from_50_cm-1": 0.12, "modes": [{"frequency_cm-1": 156, "symmetry": "E", "allowed_in": "Raman and infrared", "gruneisen_parameter": 1.4, "slope_cm-1_per_GPa": 1.8, "kinetic_energy_and_motion": "O 70%, Nb 27%"}, {"frequency_cm-1": 252, "symmetry": "A1", "allowed_in": "Raman and infrared", "gruneisen_parameter": 0.3, "slope_cm-1_per_GPa": 0.7, "kinetic_energy_and_motion": "O 67%, Nb 20%"}, {"frequency_cm-1": 277, "symmetry": "A1", "allowed_in": "Raman and infrared", "gruneisen_parameter": 2.96, "slope_cm-1_per_GPa": 7.1, "kinetic_energy_and_motion": "Li 76%"}, {"frequency_cm-1": 344, "symmetry": "A1", "allowed_in": "Raman and infrared", "gruneisen_parameter": 1.78, "slope_cm-1_per_GPa": 5.3, "kinetic_energy_and_motion": "O 92%"}, {"frequency_cm-1": 370, "symmetry": "E", "allowed_in": "Raman and infrared", "gruneisen_parameter": 3.49, "slope_cm-1_per_GPa": 11.1, "kinetic_energy_and_motion": "Li 82%"}, {"frequency_cm-1": 429, "symmetry": "E", "allowed_in": "Raman and infrared", "gruneisen_parameter": 0.78, "slope_cm-1_per_GPa": 2.9, "kinetic_energy_and_motion": "O 99%"}, {"frequency_cm-1": 579, "symmetry": "E", "allowed_in": "Raman and infrared", "gruneisen_parameter": 0.73, "slope_cm-1_per_GPa": 3.6, "kinetic_energy_and_motion": "O 95%; stretches Nb–O"}, {"frequency_cm-1": 629, "symmetry": "A1", "allowed_in": "Raman and infrared", "gruneisen_parameter": 0.12, "slope_cm-1_per_GPa": 0.7, "kinetic_energy_and_motion": "O 97%; stretches Nb–O"}, {"frequency_cm-1": 669, "symmetry": "E", "allowed_in": "Raman and infrared", "gruneisen_parameter": 0.49, "slope_cm-1_per_GPa": 2.8, "kinetic_energy_and_motion": "O 82%, Nb 17%; stretches Nb–O"}, {"frequency_cm-1": 889, "symmetry": "A2", "allowed_in": "neither Raman nor infrared", "gruneisen_parameter": 0.39, "slope_cm-1_per_GPa": 3.0, "kinetic_energy_and_motion": "O 99%; stretches Nb–O"}], "other_modes_as_cm-1_and_gruneisen_parameter": [[219, 1.22], [230, 0.34], [267, 1.46], [304, 1.91], [317, 1.62], [357, 3.42], [403, 1.43], [456, 0.83]], "bulk_modulus_GPa": 116, "percent_change_of_axes_for_1_percent_of_volume": {"a": 0.36, "c": 0.27}}, "measured": ["Measured: bulk modulus 112 GPa.", "Measured: bulk modulus 115.4 GPa (single crystal, 298 K, constant E, Reuss value from measured single-crystal elastic constants)."], "structure": {"cell": {"a": 5.138, "c": 13.885}, "sites": [["Li", "6a", 0, 0, 0], ["Nb", "6a", 0, 0, 0.218], ["O", "18b", 0.0448, 0.3436, 0.281]], "relaxed_in": "r²SCAN", "starting_structure": "a measured one from the Crystallography Open Database"}, "ground_state": {"method": "r²SCAN", "program": "dft", "energy_above_hull_meV_per_atom": 0, "magnetic_order": "none"}, "notes_on_the_results": {"notes": ["A separate calculation of its harmonic spectrum, by frozen waves, found no imaginary mode at its own wavevectors."]}, "run_times": {"this_property": ["r²SCAN relaxation in a fixed cell, 5 runs (10 atoms, 432 k-points): from 6 s (1 step) to 21 s (4 steps) on 16 vCPUs (AMD EPYC), summing to 82 s.", "r²SCAN DFPT Γ-point phonons with their ground state, 3 runs (10 atoms, 108 k-points): 34 to 37 s each on 16 vCPUs (AMD EPYC), summing to 1.8 min.", "Together these used 50 vCPU-minutes."]}}